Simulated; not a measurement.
{"formula": "ZnTeO3", "space_group": "Pbca", "property": "band gap under pressure", "method": {"name": "r²SCAN, from cells of slightly less and more volume with the shape and atoms relaxed, at 0 K", "program": "dft", "known_error": "In our tests of r²SCAN on nine mostly stiff crystals without moments, the gap's dE/d ln V was on average 1.0 eV from the measured one and its dE/dP 7 meV per GPa, though a soft crystal's error per GPa can be many times that."}, "notes": ["The slopes leave out spin–orbit coupling, which can change them.", "The remaining notes are on the crystal's structure and ground state.", "The gap in r²SCAN is typically 20 to 30% too narrow, by our tests."], "caution": "Some of these results are doubtful; see the notes after them.", "values": {"gap_slope_with_pressure_meV_per_GPa": null, "gap_slope_with_log_volume_eV": null, "least_direct_gap_slope_with_log_volume_eV": 1.11, "hydrostatic_bulk_modulus_GPa": 50.6}, "structure": {"cell": {"a": 6.343, "b": 12.316, "c": 7.375}, "sites": [["Zn", "8c", 0.1208, 0.09, 0.1099], ["Te", "8c", 0.0903, 0.1433, 0.5619], ["O", "8c", 0.0297, 0.5899, 0.1567], ["O", "8c", 0.1561, 0.5649, 0.5364], ["O", "8c", 0.1954, 0.2245, 0.9734]], "relaxed_in": "r²SCAN", "starting_structure": "a measured one from the Crystallography Open Database"}, "ground_state": {"method": "r²SCAN", "program": "dft", "energy_above_hull_meV_per_atom": 0, "band_gap_eV": 4.01, "band_gap_with_spin_orbit_eV": 3.96, "magnetic_order": "none"}, "notes_on_the_results": {"notes": ["With 2% less and more volume (steps of 0.02 in ln V), and the shape and atoms relaxed, the pressure changes by +1.09 and −0.94 GPa, which is a bulk modulus of 50.6 GPa. Each 1% of volume changes a by 0.32%, b by 0.05% and c by 0.62%.", "The r²SCAN gap changes by −51 meV when squeezed and by +21 meV when stretched. Those make no single slope, as the bottom of the conduction bands moves to another k-point when squeezed. The squeezed side alone gives a dE/d ln V of 2.57 eV and the stretched side 1.03, and neither counts as a result.", "The least direct gap changes by −26 meV when squeezed and by +19 meV when stretched, so its dE/d ln V is 1.11 eV and its dE/dP is −21.9 meV per GPa.", "The remaining notes are on the crystal's structure and ground state.", "Learned potentials relaxed some other structures of this formula and put them higher, and DFT didn't calculate them, so one may still be lower."]}, "run_times": {"this_property": ["r²SCAN relaxation in a fixed cell, 8 runs (40 atoms, 90 k-points): from 30 s (1 step) to 1.7 min (6 steps) on 16 vCPUs (AMD EPYC), summing to 7.5 min.", "r²SCAN single point with band energies, 3 runs (40 atoms, 18 k-points, bands at 37 k-points): 20 to 23 s each on 16 vCPUs (AMD EPYC), summing to 63 s.", "Together these used 2.3 vCPU-hours."]}}